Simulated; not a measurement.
{"formula": "CaPd2Ge2", "space_group": "P4/nmm", "property": "electric field gradients and quadrupole couplings", "method": {"name": "r²SCAN", "program": "our DFT code", "known_error": "In our tests on 74 crystals, 83 quadrupole couplings of various elements lay typically 10% from the measured ones, and within 25% four times in five, though small ones can be far off."}, "notes": ["The gradients are for atoms at rest. Vzz is the tensor's principal value of largest size. A coupling is the size of eQVzz/h, for the isotope's tabulated quadrupole moment Q (Stone, IAEA, INDC(NDS)-0833, 2021). A site's number counts its element's sites in the structure's order."], "caution": "Some of these results are doubtful; see the notes after them.", "values": {"sites": {"Ca": {"Vzz_1e21_V_per_m2": 0.74, "asymmetry": 0.0, "Vzz_axis": "along c", "isotope": "43Ca", "quadrupole_coupling_size_MHz": 0.728, "highest_NQR_line_MHz": 0.156}, "Pd1": {"Vzz_1e21_V_per_m2": 3.56, "asymmetry": 0.0, "isotope": "105Pd", "quadrupole_coupling_size_MHz": 56.9, "highest_NQR_line_MHz": 17.1}, "Pd2": {"Vzz_1e21_V_per_m2": -1.92, "asymmetry": 0.0, "isotope": "105Pd", "quadrupole_coupling_size_MHz": 30.6, "highest_NQR_line_MHz": 9.17}, "Ge1": {"Vzz_1e21_V_per_m2": -9.52, "asymmetry": 0.0, "isotope": "73Ge", "quadrupole_coupling_size_MHz": 45.1, "highest_NQR_line_MHz": 7.52}, "Ge2": {"Vzz_1e21_V_per_m2": -1.47, "asymmetry": 0.0, "isotope": "73Ge", "quadrupole_coupling_size_MHz": 6.95, "highest_NQR_line_MHz": 1.16}}}, "structure": {"origin_choice": 2, "cell": {"a": 4.265, "c": 10.322}, "sites": [["Ca", "2c", 0.25, 0.25, 0.2528], ["Pd", "2a", 0.75, 0.25, 0], ["Pd", "2c", 0.25, 0.25, 0.6324], ["Ge", "2b", 0.75, 0.25, 0.5], ["Ge", "2c", 0.25, 0.25, 0.8718]], "relaxed_in": "r²SCAN", "starting_structure": "a calculated one from the Alexandria database"}, "ground_state": {"method": "r²SCAN", "program": "our DFT code", "energy_above_hull_meV_per_atom": 32, "magnetic_order": "none"}, "notes_on_the_results": {"notes": ["The gradient at Pd1 and Pd2 is what is left of large parts that cancel. In our repeats of gradients over 0.3 × 10²¹ V/m² that passed our other checks, our DFT code's and VASP's sizes differed by over a quarter at 3 of 36 sites of Pd and 12 of 55 of Pt.", "At Pd1, Pd2, Ge1 and Ge2, a coarser mesh of k-points may change the gradient by up to a quarter, or by 0.04 × 10²¹ V/m² where it is small.", "The remaining notes are on the crystal's structure and ground state.", "The crystal lies 32 meV per atom above another structure of this formula, one from the Materials Project in space group I4/mmm."]}, "run_times": {"this_property": ["Our DFT code, r²SCAN single point with electric field gradients (10 atoms, 2,250 k-points): 14 s on 16 vCPUs (AMD EPYC).", "Our DFT code, r²SCAN single point with electric field gradients (10 atoms, 968 k-points): 21 s on 4 vCPUs (AMD EPYC).", "Together these used 5.1 vCPU-minutes."]}}